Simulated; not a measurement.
{"formula": "KTlCdGeTe4", "space_group": "I222", "property": "Bader charges", "method": {"name": "r²SCAN+rVV10, with Bader's analysis of the density", "program": "our DFT code", "known_error": "In our tests on over 100 crystals, our DFT code's and VASP's mean charges of an element differed by 0.01 e in the median, and by about 0.3 e at most, in perchlorates, where our DFT code's match a calculation with all the electrons."}, "notes": ["A Bader charge is not an oxidation state: in a salt it's usually smaller, and in an alloy it also counts how the atoms share the space.", "Our own script averages the atoms' charges, and gives any maximum of the density on a bond between two like atoms of a non-metal or metalloid to those atoms.", "The values leave out spin–orbit coupling.", "The remaining notes are on the crystal's structure and ground state.", "Without spin–orbit coupling, a narrow gap in r²SCAN+rVV10 of a compound of Sb, Te, Hg or Tl can be too wide as well as too narrow.", "With spin–orbit coupling a gap in r²SCAN+rVV10 is usually too narrow, so it needn't be nearer the real one than the gap without."], "structure": {"cell": {"a": 7.155, "b": 8.375, "c": 8.515}, "sites": [["K", "2a", 0, 0, 0], ["Tl", "2b", 0.5, 0, 0], ["Cd", "2d", 0, 0.5, 0], ["Ge", "2c", 0, 0, 0.5], ["Te", "8k", 0.2248, 0.1738, 0.3271]], "relaxed_in": "r²SCAN+rVV10", "starting_structure": "a calculated one from the Open Quantum Materials Database"}, "values": {"mean_charges_e": {"K": 0.79, "Tl": 0.46, "Cd": 0.6, "Ge": 0.45, "Te": -0.57}, "mean_basin_volumes_Å3": {"K": 20.4, "Tl": 30.4, "Cd": 22.3, "Ge": 19.5, "Te": 40.6}}, "ground_state": {"method": "r²SCAN+rVV10", "program": "our DFT code", "energy_above_hull_meV_per_atom": 0, "magnetic_order": "none"}, "run_times": {"this_property": ["Our DFT code, r²SCAN+rVV10 single point with Bader charges (8 atoms, 192 k-points): 44 s on 4 vCPUs (Intel Xeon)."]}}